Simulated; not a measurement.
{"property": "XPS core-level shifts at a defect", "host": "hafnon, HfSiO₄", "formula": "HfSiO4", "space_group": "I4_1/amd", "defect": "Y on a site of Hf", "symbol": "Y_Hf(-1)", "charge": -1, "series": ["Core-level shifts of the host's atoms around a guest on a site of Hf in hafnon, HfSiO₄"], "method": "Every value is calculated by DFT, and not measured, in the plane-wave PAW program VASP 6.6.1. The cell has 180 sites, on a lattice from r²SCAN in our DFT code, with one mean-value k-point, a cutoff of 410 eV and the PAW files Hf_sv_GW, O, Si_GW and Y_sv. The start is the lowest state of this charge in an earlier search of many sites, shapes and spins, in r²SCAN and HSE06. Its relaxation is in the meta-GGA r²SCAN, as a closed shell. That state's bonds, charges and core levels are used to choose at most three atoms, within 5.5 Å of the defect. On that structure, r²SCAN, the screened hybrid HSE06 and the GGA PBEsol give each one's binding energy as the difference of two total energies (ΔSCF), without and with a whole core hole. Its electron leaves the cell, the valence electrons relax, and the atoms and the other core electrons are held. The hole has no spin, and there is no spin–orbit coupling. Such an energy holds a constant of the PAW file, so only its shift is given, from a reference in the same supercell. Our own code aligns each cell with the perfect one by its far atoms' core levels, and takes out the potential of a charged defect's images, as Kumagai and Oba's point charges (Phys. Rev. B 89, 195205) in the crystal's calculated static permittivity. Bader charges are from critic2, with the smooth valence density summed in the whole density's basins, so they can differ from all-electron ones. The warm-ups start from neutral atoms' density, which in a charged cell draws a harmless warning from VASP's mixer (BRMIX).", "definitions": "A positive shift is to a higher binding energy. It's that between two peaks of one sample, with one Fermi level, in the limit of few defects. A defect that moves the Fermi level also moves all the peaks together, which isn't counted. A charged defect's own potential is counted, with no screening by free carriers or by a nearby defect of the other sign. The initial-state part is from the Kohn–Sham core level in the ground state, and the screening part is the rest, which is negative where the electrons screen the hole better than at the reference. The final state is the one that an SCF with a closed shell reached, and there are no satellites, widths or intensities. Few atoms lie beside a dilute defect, so a shift doesn't show that its peak could be seen. A small v is a vacancy.", "lab_check": "This method missed its lab check, whose mark was a mean miss of 25%. On 36 shifts of a host's atom with one or two known bonds changed, r²SCAN's mean miss was 0.63 eV, or 56% of the measured shifts' mean size (59% in HSE06 and 52% in PBEsol). Of the 34 that were measured at 0.3 eV or more, it gave 33 the right sign and 1 almost no shift, but it gave the smaller shift of Si–H in silicon the wrong sign. All are lines of O, C, Si, Ge or As, so no metal's line was checked, and none was measured at a lone defect in a bulk crystal. They are of the same bond at a surface, at an interface or in a film, where its strain, screening and charge differ. Our shift was too large in 13 of the 14 where our defect was charged (mostly O–H), and too small in 15 of the 22 where it was neutral. On 6 shifts between two forms of a guest, mostly in heavily doped or implanted samples, r²SCAN's mean miss was 2.55 eV (89%), with every sign right. Most of that miss is from two shifts in SiO₂ between forms of opposite charge, which it made about 2.5 times too large.", "known_error": "In our tests in r²SCAN, a cell about twice as large moved 35 shifts at 16 charged defects by a mean 0.02 eV (1.5% of their mean size) and at most 0.08, and 12 shifts at 6 neutral ones by a mean 0.04 eV (6%) and at most 0.15, at a deep defect in silicon. A cutoff of 600 eV with harder PAW files for the light elements moved 20 shifts by a mean 0.01 eV (0.7%). Like atoms' core levels in the perfect cells differ by up to 0.04 eV, and mostly by under 0.01, so a shift of under 0.1 eV means little. Searching 61 defects again, with three times the random moves, found a lower state at 7 of their 183 stable charges (4%).", "notes": ["Y's own line isn't given, as this defect is the reference for Y's other forms in this crystal.", "In our tests on a few gas molecules, the frozen core of this PAW file for Si made Si 2p shifts about 10% larger than all-electron ΔSCF's in PySCF with bonds to F or Cl, and about 20% with bonds to O.", "In our tests on a few gas molecules, this PAW file for Hf, with its frozen core, made Hf 4f shifts from the HfO₂ molecule's line about 0.3 eV (19%) larger than all-electron ΔSCF's in PySCF."], "lines": [{"line": "O 1s", "atom": "O2", "which": "the O whose bonds the defect changes most, or one of several such, which is on or near a site of its own, 2.2 Å from the nearest part of the defect", "neighbours_in_r²SCAN": "1 Si at 1.60 Å, 1 Hf at 2.17 Å and 1 Y at 2.22 Å", "Bader_charge_in_r²SCAN_e": -1.51, "against": "the line of O in the perfect crystal", "shift_eV": {"r²SCAN": -0.66, "HSE06": -0.67, "PBEsol": -0.64}, "agreement_between_methods": "The three methods agree on the sign. They span 0.03 eV, or 5% of their mean size.", "parts_in_r²SCAN_eV": {"initial_state": -0.77, "screening": 0.11}, "alignment_and_images_included_in_r²SCAN_eV": -0.31, "reference_sites_in_r²SCAN": [{"neighbours": "1 Si at 1.62 Å and 2 Hf at 2.12 to 2.26 Å", "Bader_charge_e": -1.48}]}, {"line": "Si 2p", "atom": "Si10", "which": "of the Si at and around the defect, the one with the largest initial-state shift, which is on or near a site of its own, 3.0 Å from the nearest part of the defect", "neighbours_in_r²SCAN": "4 O at 1.61 to 1.63 Å", "Bader_charge_in_r²SCAN_e": 3.19, "against": "the line of Si in the perfect crystal", "shift_eV": {"r²SCAN": -0.47, "HSE06": -0.48, "PBEsol": -0.45}, "agreement_between_methods": "The three methods agree on the sign. They span 0.03 eV, or 6% of their mean size.", "parts_in_r²SCAN_eV": {"initial_state": -0.48, "screening": 0.01}, "alignment_and_images_included_in_r²SCAN_eV": -0.3, "reference_sites_in_r²SCAN": [{"neighbours": "4 O at 1.62 Å", "Bader_charge_e": 3.19}]}, {"line": "Hf 4f", "atom": "Hf14", "which": "of the Hf at and around the defect, the one with the largest initial-state shift, which is on or near a site of its own, 3.6 Å from the nearest part of the defect", "neighbours_in_r²SCAN": "8 O at 2.09 to 2.33 Å", "Bader_charge_in_r²SCAN_e": 2.73, "against": "the line of Hf in the perfect crystal", "shift_eV": {"r²SCAN": -0.33, "HSE06": -0.34, "PBEsol": -0.32}, "agreement_between_methods": "The three methods agree on the sign. They span 0.02 eV, or 6% of their mean size.", "parts_in_r²SCAN_eV": {"initial_state": -0.34, "screening": 0.01}, "alignment_and_images_included_in_r²SCAN_eV": -0.29, "reference_sites_in_r²SCAN": [{"neighbours": "8 O at 2.12 to 2.26 Å", "Bader_charge_e": 2.74}]}], "structure_in_r²SCAN": {"shape": "One Y lies on an 8-fold site of Hf, with 8 O at 2.22 to 2.38 Å.", "largest_force_eV_per_Å": 0.02, "triplet_above_the_closed_shell_at_this_structure_and_k_point_eV": 6.09, "nearest_and_most_shifted_atoms": {"columns": "atom, x, y and z (Å from the defect's middle), Bader charge (e), and initial-state shift (eV; Hf 4f, O 1s and Si 2p) from its own site in the perfect crystal, or for one of the defect's own atoms from its reference", "rows": ["Y1 0.000 0.000 0.000 +2.29 –", "O2 2.187 0.002 0.388 -1.51 -0.77", "O3 -2.187 -0.001 0.388 -1.51 -0.76", "O4 0.002 -2.187 -0.389 -1.51 -0.76", "O5 -0.002 2.187 -0.388 -1.51 -0.76", "O6 1.264 0.000 -2.011 -1.50 -0.64", "O7 0.001 1.264 2.012 -1.50 -0.64", "O8 0.000 -1.264 2.012 -1.50 -0.64", "O9 -1.264 0.001 -2.012 -1.50 -0.64", "Si10 0.000 0.000 -3.012 +3.19 -0.48", "Si11 0.000 0.000 3.013 +3.19 -0.48", "Hf12 0.000 -3.284 1.489 +2.73 -0.34", "Hf13 0.000 3.284 1.489 +2.73 -0.34", "Hf14 3.284 0.001 -1.489 +2.73 -0.34", "Hf15 -3.284 0.000 -1.489 +2.73 -0.34", "Si16 3.349 0.002 1.494 +3.19 -0.44"]}, "primitive_cell_Å": ["3.2906 3.2906 2.9854", "-3.2906 -3.2906 2.9854", "3.2906 -3.2906 -2.9854"], "supercell_matrix": [[3, 1, 1], [-1, 0, 2], [-2, -3, -2]], "nearest_image_Å": 13.7}, "run_times": ["r²SCAN relaxation in VASP, with core levels and a triplet's single point (180 atoms): 1,445 s on 16 vCPUs (AMD EPYC).", "r²SCAN relaxation of the perfect cell in VASP, with core levels (180 atoms): 632 s on 16 vCPUs (AMD EPYC).", "r²SCAN single point in VASP, and its Bader charges in critic2, 2 runs (180 atoms): 389 to 406 s each on 16 vCPUs (Intel Xeon).", "r²SCAN single points without a core hole and with each, in VASP, from a semilocal warm-up, 4 runs (180 atoms): 908 to 2,077 s each on 16 vCPUs (AMD EPYC).", "HSE06 single point without a core hole, in VASP, from a semilocal warm-up, 2 runs (180 atoms): 2,550 to 2,858 s each on 16 vCPUs (AMD EPYC).", "HSE06 single point with a core hole, in VASP, from a semilocal warm-up, 6 runs (180 atoms): 1,665 to 3,109 s each on 16 vCPUs (AMD EPYC).", "PBEsol single points without a core hole and with each, in VASP, from a semilocal warm-up, 4 runs (180 atoms): 298 to 1,194 s each on 16 vCPUs (AMD EPYC).", "PBEsol single point without a core hole, in VASP, from a semilocal warm-up (180 atoms): 259 s on 16 vCPUs (AMD EPYC)."]}